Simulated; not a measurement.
{"formula": "Co2RhS4", "space_group": "C2/m", "property": "magnetic ground state among collinear orders", "method": {"name": "r²SCAN", "program": "dft", "known_error": "On metals of V to Ni other than oxides and halides in our tests, it told rightly whether a magnet has a net moment or is an antiferromagnet in 82 of 96, made strong magnets' net moments 14% too large on average, and gave moments to 13 of 22 that have no magnetic order. Its competing phases and elements may have used any of our builds. Put on one zero, their energies agreed within 0.13 meV per atom in nine of ten, but about one magnetic run in fifty ended in another state."}, "notes": ["The moments are spins alone, and a site's is that within a sphere whose radius is about 0.4 of its atom's shortest bond.", "Plain r²SCAN's moments in the antiferromagnetic metals that we tested were about right where the measured ones are large, but 1 to 2 μB too high where those are about 2 μB or less. Plain r²SCAN also gives moments, small or large, to many metals that have no magnetic order."], "caution": "Some of these results are doubtful; see the notes after them.", "values": {"magnetic_order": "antiferromagnetic", "kind_of_order_is_decided_in_this_method": false, "net_moment_μB_per_formula_unit": 0.0, "site_moments_μB": {"Co": [0.14, -0.14], "Rh": [0.07, -0.07]}, "list_of_orders": [{"order": "parallel spins", "energy_meV_per_magnetic_atom": -1.1}, {"order": "no moments", "energy_meV_per_magnetic_atom": 0}]}, "structure": {"cell": {"a": 11.902, "b": 3.357, "c": 5.785, "beta": 116.96}, "sites": [["Co", "4i", 0.2662, 0, 0.2849], ["Rh", "2a", 0, 0, 0], ["S", "4i", 0.1324, 0, 0.4586], ["S", "4i", 0.3602, 0, 0.0194]], "relaxed_in": "r²SCAN", "starting_structure": "a calculated one from the Alexandria database"}, "ground_state": {"method": "r²SCAN", "program": "dft", "energy_above_hull_meV_per_atom": 92}, "notes_on_the_results": {"notes": ["By their coarse meshes of k-points, the list's energies can be several meV off.", "Another structure of this formula, one from the Materials Project in space group Imma, lies 86 meV per atom below the crystal.", "The magnetic order is undecided, since the lowest states are too close to rank with confidence. The values are for one of them. Spins are opposed in all of the Co–Co pairs at 3.17 Å and in none at 3.36 Å. The spins form (001) layers 2.2 to 2.9 Å apart, two up and two down. DFT often gives a metal weak moments that the real one lacks, so this one's may not be real.", "This is the lowest state found from 12 collinear starts. The list's distances and energies, per Co, are from rougher runs with fewer k-points, on the structure relaxed from parallel spins. With the two compared states relaxed and with the full k-points, this state lies 0.6 meV per Co below the state without moments."]}}